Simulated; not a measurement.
{"formula": "C4H8N2O", "space_group": "P2_1/c", "property": "band gap under pressure", "method": {"name": "r²SCAN+rVV10, from cells of slightly less and more volume with the shape and atoms relaxed, at 0 K", "program": "dft", "known_error": "In our tests of r²SCAN on nine mostly stiff crystals without moments, the gap's dE/d ln V was on average 1.0 eV from the measured one and its dE/dP 7 meV per GPa, though a soft crystal's error per GPa can be many times that."}, "notes": ["Its molecules, chains or layers are only weakly bound to one another, so the modulus, and any slope per GPa, is rough.", "The remaining notes are on the crystal's structure and ground state.", "In a crystal of molecules, the gap in r²SCAN+rVV10 was typically 35 to 45% narrower than by G₀W₀ in our tests."], "caution": "The crystal's structure or ground state is in some doubt; see the notes after the results.", "values": {"gap_slope_with_pressure_meV_per_GPa": -93.5, "gap_slope_with_log_volume_eV": 1.39, "least_direct_gap_slope_with_log_volume_eV": 1.53, "hydrostatic_bulk_modulus_GPa": 14.8}, "structure": {"cell": {"a": 7.075, "b": 9.288, "c": 7.775, "beta": 115.52}, "sites": [["C", "4e", 0.1989, 0.0197, 0.2523], ["C", "4e", 0.2381, 0.6121, 0.0432], ["C", "4e", 0.287, 0.1361, 0.5717], ["C", "4e", 0.2957, 0.0751, 0.7593], ["H", "4e", 0.065, 0.088, 0.1673], ["H", "4e", 0.1721, 0.2227, 0.5146], ["H", "4e", 0.1745, 0.5883, 0.6916], ["H", "4e", 0.1578, 0.1078, 0.7789], ["H", "4e", 0.339, 0.0652, 0.2463], ["H", "4e", 0.2616, 0.6515, 0.3119], ["H", "4e", 0.4397, 0.1767, 0.5889], ["H", "4e", 0.4362, 0.1107, 0.882], ["O", "4e", 0.204, 0.7352, 0.9743], ["N", "4e", 0.2247, 0.0119, 0.4461], ["N", "4e", 0.2974, 0.58, 0.2306]], "relaxed_in": "r²SCAN+rVV10", "starting_structure": "a measured one from the Crystallography Open Database"}, "ground_state": {"method": "r²SCAN+rVV10", "program": "dft", "energy_above_hull_meV_per_atom": 118, "band_gap_eV": 5.22, "magnetic_order": "none"}, "notes_on_the_results": {"notes": ["With 2% less and more volume (steps of 0.02 in ln V), and the shape and atoms relaxed, the pressure changes by +0.32 and −0.27 GPa, which is a bulk modulus of 14.8 GPa. Each 1% of volume changes a by 0.48%, b by 0.17% and c by 0.27%, and the angles too.", "The r²SCAN+rVV10 gap changes by −31 meV when squeezed and by +24 meV when stretched, so dE/d ln V is 1.39 eV and dE/dP is −93.5 meV per GPa.", "The least direct gap changes by −34 meV when squeezed and by +27 meV when stretched, so its dE/d ln V is 1.53 eV and its dE/dP is −103.0 meV per GPa.", "The remaining notes are on the crystal's structure and ground state.", "Its volume ends 8% smaller and its cell's a ends 7% shorter than in the measured structure from which it began. The calculation leaves out thermal and zero-point expansion.", "Another structure of this formula, a measured one (COD 2218069) in space group Pnma, made of separate C₄H₈ON₂ molecules whose atoms are bonded differently, lies 32 meV per atom below the crystal."]}, "run_times": {"this_property": ["r²SCAN+rVV10 relaxation in a fixed cell, 9 runs (60 atoms, 90 k-points): from 52 s (1 step) to 5.8 min (11 steps) on 16 vCPUs, summing to 25 min.", "r²SCAN+rVV10 single point with band energies, 3 runs (60 atoms, 24 k-points, bands at 37 k-points): 18 to 22 s each on 16 vCPUs, summing to 59 s.", "Together these used 6.9 vCPU-hours."]}}